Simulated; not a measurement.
{"formula": "YScIn2O6", "space_group": "R3", "property": "effective masses", "method": {"name": "r²SCAN without spin–orbit coupling or phonons, as the bare bands' conductivity masses, averaged over each edge's carriers at 300 K", "program": "The DFT code and BoltzTraP2 26.3.1", "known_error": "We have no test on bands as narrow as its holes', whose masses depend strongly on the functional, and whose real carriers often hop as small polarons, while in our tests the electrons' masses of 12 semiconductors were 8% off HSE06's."}, "notes": ["A carrier's mass is the harmonic mean over directions.", "The distance to the next band is the least at one k-point, among the states within 0.1 eV of the edge.", "Coordinates of k are in the reciprocal axes of the conventional cell.", "The remaining notes are on the crystal's structure and ground state.", "The gap in r²SCAN is typically 20 to 30% too narrow, by our tests."], "caution": "Some of these results are doubtful; see the notes after them.", "values": {"electron_mass_mₑ": 0.41, "electron_masses_by_direction_mₑ": {"in the ab plane": 0.42, "along c": 0.39}, "electron_density_of_states_mass_mₑ": 0.4, "effective_density_of_conduction_states_at_300_K_per_cm3": 6.3e+18, "conduction_bottom_at": "Γ", "distance_to_the_next_conduction_band_eV": 2.26, "hole_mass_mₑ": 3.3, "hole_masses_by_direction_mₑ": {"in the ab plane": 3.1, "along c": 4.0}, "hole_density_of_states_mass_mₑ": 14, "effective_density_of_valence_states_at_300_K_per_cm3": 1.3e+21, "valence_top_at": "near k = (0.33, 0.31, 0.11)", "distance_to_the_next_valence_band_eV": 0.0}, "structure": {"cell": {"a": 5.528, "c": 14.673}, "sites": [["Y", "3a", 0, 0, 0], ["Sc", "3a", 0, 0, 0.493], ["In", "3a", 0, 0, 0.281], ["In", "3a", 0, 0, 0.7845], ["O", "9b", 0.0136, 0.7191, 0.391], ["O", "9b", 0.0309, 0.3575, 0.5541]], "relaxed_in": "r²SCAN", "starting_structure": "a calculated one from the Alexandria database"}, "ground_state": {"method": "r²SCAN", "program": "dft", "energy_above_hull_meV_per_atom": 58, "magnetic_order": "none"}, "notes_on_the_results": {"notes": ["HSE06 puts the valence top at Γ, so the holes' masses may differ from these."]}, "run_times": {"this_property": ["r²SCAN single point with band energies, 2 runs (10 atoms, 4×4×4 k-mesh): 5 s (bands at 1 k-point) and 10 s (bands at 74 k-points) on 4 vCPUs (AMD EPYC).", "r²SCAN single point with band energies, 4 runs (10 atoms, 4×4×4 k-mesh): from 8 s (bands at 299 k-points) to 13 s (bands at 320 k-points) on 16 vCPUs (AMD EPYC), summing to 43 s.", "BoltzTraP2, band interpolation and Boltzmann transport (10 atoms, 6 bands, 604 irreducible k-points): 10 s on 4 vCPUs (AMD EPYC).", "Together these used 13 vCPU-minutes."]}}